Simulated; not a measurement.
{"formula": "FeSbO2", "space_group": "R-3m", "property": "magnetocrystalline anisotropy and orbital moments", "method": {"name": "r²SCAN with spin–orbit coupling, by second variation with a local stand-in for r²SCAN's exchange–correlation kernel in the spins' response", "program": "dft", "known_error": "On 20 ferromagnetic metals in our tests, given their measured structures and orders, it had the measured easy direction for 15 and the anisotropy constant within a factor of two for 10, but another order can reverse its sign."}, "notes": ["These values belong to the calculated collinear order, which may well not be the real one, and another order would have others.", "The finest k-mesh has 2,888 points, with 71 empty bands and a smearing of 0.1 eV.", "The remaining notes are on the crystal's structure and ground state.", "A non-collinear magnetic order, of which none was calculated, may be lower.", "r²SCAN+U can choose the wrong magnetic order, or give one to a crystal that really has none."], "caution": "The crystal's structure or ground state is in some doubt; see the notes after the results.", "values": {"anisotropy_constant_MJ_per_m3": null}, "structure": {"cell": {"a": 3.149, "c": 19.231}, "sites": [["Fe", "3a", 0, 0, 0], ["Sb", "3b", 0, 0, 0.5], ["O", "6c", 0, 0, 0.3866]], "relaxed_in": "r²SCAN+U (U = 2.5 eV on Fe)", "starting_structure": "a calculated one from the Alexandria database"}, "ground_state": {"method": "r²SCAN+U", "program": "dft", "energy_above_hull_meV_per_atom": 191, "magnetic_order": "antiferromagnetic"}, "notes_on_the_results": {"notes": ["None of the figures below is given as a value, since it is an oxide or a halide that comes out as a metal, which is often false and then spoils the anisotropy.", "Spin–orbit coupling is added to the collinear state by second variation. In r²SCAN the spin moments within atomic spheres are Fe ±3.82, O ±0.23 μB. This calculation leaves out the U, so its moments and gap differ from the ground state's.", "The spins come out lying in the plane at right angles to c. Along c they cost 0.72 meV per magnetic atom more, so K = −2.08 MJ/m³, to within about 0.08 from the k-points and their smearing.", "Orbital moments within atomic spheres, in second variation, with the spins along c and then along a, and positive where parallel to the atom's spin: Fe 0.013 and 0.037 μB.", "In the calculated order, spins are parallel out to 6.30 Å, and opposed in all of the Fe–Fe pairs at 6.66 Å and in all at 7.37 Å. The real crystal's pattern can be another.", "The remaining notes are on the crystal's structure and ground state.", "The crystal comes out as a metal with its U, which suits insulators: a U favours moments, and an order of charges or orbitals that would open a gap can be missed."]}, "run_times": {"this_property": ["r²SCAN single point with force-theorem magnetic anisotropy (8 atoms, 361 k-points, spin-polarised): 49 s on 4 vCPUs (AMD EPYC).", "r²SCAN single point with force-theorem magnetic anisotropy (8 atoms, 361 k-points, 2,888-point k-mesh for the non-self-consistent bands, spin-polarised): 51 s on 16 vCPUs (AMD EPYC).", "pymatgen, Ewald sums of magnetic dipoles: 2 s on 4 vCPUs (AMD EPYC).", "Together these used 17 vCPU-minutes."]}}